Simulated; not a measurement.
{"formula": "C8H8Br2CoN2S2", "space_group": "C2/c", "property": "magnetic ground state among collinear orders", "method": {"name": "r²SCAN+rVV10", "program": "dft", "known_error": "On insulators without a U in our tests, it told rightly whether a magnet has a net moment or is an antiferromagnet in 124 of 135, missed measured ordered moments by 0.4 μB on average, and gave an order to 9 of 22 that really have none. Its competing phases and elements may have used one too. Put on one zero, their energies agreed within 0.13 meV per atom in nine of ten, but about one magnetic run in fifty ended in another state."}, "notes": ["The moments are spins alone, and a site's is that within a sphere whose radius is about 0.4 of its atom's shortest bond.", "Without a U, the gap in r²SCAN+rVV10 of a compound with moments on an open d shell can be several times too narrow."], "caution": "Some of these results are doubtful; see the notes after them.", "structure": {"cell": {"a": 10.464, "b": 15.94, "c": 7.299, "beta": 103.33}, "sites": [["N", "8f", 0.2496, 0.1562, 0.1246], ["H", "4e", 0, 0.3346, 0.25], ["H", "4e", 0, 0.645, 0.25], ["H", "8f", 0.1619, 0.1854, 0.0756], ["H", "8f", 0.1983, 0.4115, 0.4121], ["H", "8f", 0.1872, 0.3159, 0.7649], ["Co", "4e", 0, 0.8788, 0.25], ["C", "4e", 0, 0.4025, 0.25], ["C", "4e", 0, 0.577, 0.25], ["C", "8f", 0.1112, 0.4457, 0.3421], ["C", "8f", 0.1131, 0.4665, 0.8398], ["C", "8f", 0.2346, 0.4215, 0.9284], ["S", "8f", 0.1505, 0.0285, 0.9055], ["Br", "8f", 0.081, 0.2102, 0.5401]], "relaxed_in": "r²SCAN+rVV10", "starting_structure": "a measured one from the Crystallography Open Database"}, "values": {"magnetic_order": "antiferromagnetic", "kind_of_order_is_decided_in_this_method": true, "net_moment_μB_per_formula_unit": 0.0, "site_moments_μB": {"Co": [2.37, -2.37], "S": [0.03, -0.03], "Br": [0.07, -0.07]}, "list_of_orders": [{"order": "spins opposed in half of the Co–Co pairs at 5.31 Å and none at 6.98 Å", "energy_meV_per_magnetic_atom": -1.3}, {"order": "the ground state's order (spins opposed in all of the Co–Co pairs at 5.31 Å and all at 6.98 Å)", "energy_meV_per_magnetic_atom": -1.2}, {"order": "spins opposed in half of the Co–Co pairs at 5.31 Å and half at 6.98 Å", "energy_meV_per_magnetic_atom": -1.0}, {"order": "spins opposed in all of the Co–Co pairs at 5.31 Å and half at 6.98 Å", "energy_meV_per_magnetic_atom": -1.0}, {"order": "parallel spins", "energy_meV_per_magnetic_atom": 0}]}, "ground_state": {"method": "r²SCAN+rVV10", "program": "dft", "energy_above_hull_meV_per_atom": 226}, "notes_on_the_results": {"notes": ["By their coarse meshes of k-points, the list's energies can be several meV off.", "Spins are opposed in all of the Co–Co pairs at 5.31 Å and in all at 6.98 Å. The spins form alternating (010) layers, 3.9 to 4.1 Å apart.", "This is the lowest state found from ten collinear starts. The list's distances and energies, per Co, are from rougher runs with fewer k-points, on the structure relaxed from parallel spins. With the full k-points, and relaxed only where that promised a gain, this state lies 1.1 meV per Co below parallel spins. Relaxing this order promised next to no gain, so its structure is the one to which the parallel start relaxed. The order that is lowest in the list has no final run to set against this one, so the pattern of the opposed spins is in doubt. The list leaves out further states, from −0.8 up."]}}